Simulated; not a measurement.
{"material": "amorphous As₄₄Ge₂₀Se₃₆", "nominal_atomic_percent": {"As": 44.0, "Ge": 20.0, "Se": 36.0}, "how_its_cells_were_made": "A learned potential (a NEP) cooled 6 melts of about 100 atoms (starting temperature 1200 K) at 0.7 K/ps, under 0.3 GPa, and another, PET-MAD, annealed them. VASP, in r²SCAN+rVV10 without spin, then relaxed each glass's atoms and volume at 0 K. The melts were cooled under a load, which was chosen to bring six trial glasses near their measured densities. So fast a quench leaves more disorder than a real glass has, and the composition may really crystallise or unmix.", "cells": 6, "density": {"method": "The volume that VASP's r²SCAN+rVV10 gave after the learned potential's quench.", "known_error": "It was about 4% under the measured density in 32 chalcogenide glasses and films.", "g_per_cm3": 4.49}, "thermal_conductivity": {"method": "Calculated by the harmonic theory of Allen and Feldman, in r²SCAN+rVV10 without spin, by our plane-wave PAW DFT code. That relaxed each cell's atoms again at its volume, to 0.003 eV/Å, and found its force constants by perturbation theory, at 300 eV and Γ. They were interpolated to 4×4×4 wavevectors, with the long-ranged forces of the Born charges. Those forces are left out in cell 4, where the filled and empty levels at that k-point, which may be a defect's, lie within 0.5 eV, and the levels there are smeared by 0.05 eV. A mode's diffusivity sums its couplings to the others by the heat flux, and we gave that sum's delta function a Gaussian's standard deviation of 0.44 to 0.45 meV, which is four spacings of the lower half of the modes. The modes have Bose–Einstein statistics, and the structure is frozen at every temperature. Anharmonicity, the long free paths of sound waves, any electrons' heat and a film's interfaces are left out.", "known_error": "It usually reads low, and it failed its check on changes. For about 35 chalcogenide glasses and films at room temperature, it gave a median of about 0.75 of the measured value, and 0.6 to 1.15 for eight in ten. Most bulk selenides read about 0.7, as did Ge₂Sb₂Te₅, the best-measured film, while one laboratory's films and two Te-rich glasses mostly read high. It followed the changes among bulk Ge–Ga–Se glasses, but among like tellurides it did worse than assuming none. Other temperatures are unchecked, and many such glasses soften or crystallise below 600 K.", "numerical_tests": "In tests on about ten chalcogenide cells, another k-point moved the value at 300 K by up to 4%, and the recommended 500 eV by about 1% at most. Leaving out the Born charges' forces lowered it by 2 to 6%. VASP's force constants, with our own sum, gave 7% more in one cell. Twice the atoms moved GeSe₂'s by −1 ± 3%.", "at_300_k_w_per_m_k": 0.157, "its_standard_error_over_the_cells": 0.006, "by_cell_at_300_k_w_per_m_k": {"1": 0.164, "2": 0.162, "3": 0.144, "4": 0.173, "5": 0.136, "6": 0.164}, "thermal_diffusivity_at_300_k_mm2_per_s": 0.113, "by_temperature_w_per_m_k": {"100 K": 0.14, "150 K": 0.15, "200 K": 0.154, "250 K": 0.156, "300 K": 0.157, "400 K": 0.158, "500 K": 0.159, "600 K": 0.159}}, "minimum_thermal_conductivity": {"method": "Cahill and Pohl's formula, for comparison, with the speeds of sound from Voigt's averages of VASP's r²SCAN+rVV10 elastic constants. For those a learned potential proposed how the ions follow a strain.", "known_error": "It reads high. For about 35 chalcogenides, the value at 300 K was a median 1.3 times the measured one, and 1.1 to 2.1 for eight in ten. Such cells' Young's moduli average about 14% under the measured ones, so the speeds are probably a little low.", "longitudinal_and_transverse_speeds_km_per_s": [2.47, 1.34], "at_300_k_w_per_m_k": 0.31, "at_high_temperature_w_per_m_k": 0.31}, "thermodynamics": {"method": "Our harmonic sums over the same r²SCAN+rVV10 modes of our DFT code, at constant volume.", "known_error": "They weren't checked against measurements. They leave out anharmonicity, expansion, the glass transition and the configurational entropy.", "heat_capacity_j_per_g_k": {"100 K": 0.219, "150 K": 0.267, "200 K": 0.291, "250 K": 0.303, "300 K": 0.31, "400 K": 0.318, "500 K": 0.322, "600 K": 0.324}, "vibrational_entropy_at_300_k_j_per_k_and_mole_of_atoms": 39.0, "zero_point_energy_mev_per_atom": 28.4}, "vibrations": {"method": "Our sums over the same harmonic r²SCAN+rVV10 modes and Allen–Feldman diffusivities of our DFT code, with the cells pooled. A participation ratio is 1 where all atoms share a mode's energy equally.", "known_error": "They weren't checked against measurements. In four cells of various glasses, VASP's wavenumbers agreed within about 5 cm⁻¹ (root mean square). So small a cell describes the lowest band poorly, and overstates a localised mode's participation ratio.", "columns": ["per cent of the modes", "their mean diffusivity in mm²/s", "per cent of the conductivity at 300 K", "their mean participation ratio at Γ", "per cent of the infrared intensity at Γ, by the Born charges of cells 1, 2, 3, 5 and 6"], "by_wavenumber_per_cm": {"0 to 20": [1.9, 0.555, 9.6, 0.38, 0.4], "20 to 40": [7.0, 0.325, 21.2, 0.45, 1.1], "40 to 60": [9.2, 0.225, 19.3, 0.44, 1.8], "60 to 80": [9.6, 0.177, 15.8, 0.44, 3.4], "80 to 100": [9.6, 0.137, 12.2, 0.45, 4.0], "100 to 120": [8.1, 0.101, 7.5, 0.41, 3.8], "120 to 140": [5.8, 0.071, 3.7, 0.32, 3.2], "140 to 160": [2.7, 0.035, 0.9, 0.14, 3.7], "160 to 180": [2.9, 0.046, 1.2, 0.11, 4.5], "180 to 200": [4.9, 0.025, 1.1, 0.13, 7.0], "200 to 220": [6.2, 0.019, 1.0, 0.12, 7.4], "220 to 240": [9.9, 0.025, 2.1, 0.17, 18.6], "240 to 260": [9.9, 0.03, 2.5, 0.2, 18.7], "260 to 280": [6.9, 0.023, 1.3, 0.14, 11.8], "280 to 300": [4.6, 0.017, 0.6, 0.1, 9.0], "300 to 320": [0.8, 0.005, 0.0, 0.04, 1.5]}}, "dielectric_response": {"method": "Perturbation theory in r²SCAN+rVV10 by our DFT code, on one shifted k-point, with the ions' part from the harmonic modes at Γ. One soft mode can dominate that part in a cell, so these are medians over cells 1, 2, 3, 5 and 6.", "known_error": "These weren't checked against measurements, and defect levels in a quenched cell's gap can inflate them. In 99 chalcogenide cells the electronic constant was a median 6% above that of a method in VASP, and the static one 9%. In cells 1, 2, 5 and 6, the program warned that the k-points may be too few for this response.", "electronic_dielectric_constant": 10.4, "static_dielectric_constant": 15.8, "mean_born_charges_e": {"As": 0.27, "Ge": 2.06, "Se": -1.48}}, "run_times": ["r²SCAN+rVV10 relaxation, perturbation theory with a field and Allen–Feldman sums in our DFT code, 5 runs (100 atoms): 957 to 1,933 s each on 16 vCPUs (AMD EPYC, Intel Xeon).", "r²SCAN+rVV10 relaxation, perturbation theory and Allen–Feldman sums in our DFT code (100 atoms): 850 s on 16 vCPUs (AMD EPYC)."]}